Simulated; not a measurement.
{"series": "Mo in the voids of amorphous Ta–N", "what_changes": "the share of N", "about": "These values are gathered from the members' own records, and the series may have further members that aren't given here. A pair of members is compared in the methods that have both. The methods disagree on it if two put it in opposite orders, each by more than any stated margin, and it's otherwise too close to tell if one is within that margin. Signs are counted likewise. A percentage is null where the mean size is within the margin. Agreement between methods doesn't show that they're right.", "quantities": [{"quantity": "the mean solution energy of an extra atom that was put into a void, against its element, in eV", "methods_and_checks": ["Plane-wave PAW DFT, on paths that a learned potential proposed, in cells of 100 to 120 atoms that learned potentials quenched. The other methods are single points on them, and PBEsol's and RPBE's are scaled to their own volumes. This missed its check. It rests on three loose measurements of Cu's activation energy, with a mark of 25% on average. The last probably includes the energy of solution, and our mean top over the element is 58% under it. We found no value that we could use for amorphous Ta–N, Ta–Si–N, Ti–Si–N, W–N or a carbide. In 32 scored cases in metallic glasses the same barrier was on average 53% off, and too low in all. So these single hops' barriers and rates shouldn't be taken for those of long-range diffusion. No solution energy was checked. Sites differ, so in nitrides and carbides a case's mean solution energy has a standard error of about 0.24 eV (34% of its typical size), and its mean barrier one of 0.23 eV (18%). In other hosts those are 0.16 eV (26%) and 0.18 eV (16%)."], "members": [{"member": "amorphous Ta₄N", "note": "In 1 of 6 places it took a host atom's site. Its record has doubts on 3 of 6 places.", "r²SCAN": 0.05, "PBEsol": 0.02, "RPBE": 0.08}, {"member": "amorphous Ta₂N", "note": "In 1 of 6 places it took a host atom's site. Its record has doubts on 1 of 6 places.", "PBEsol": 0.37, "RPBE": 0.62}, {"member": "amorphous TaN", "note": "Its record has doubts on 2 of 6 places.", "r²SCAN": 0.95, "PBEsol": 0.51, "RPBE": 0.99}, {"member": "amorphous Ta₄N₅", "note": "Its record has doubts on 1 of 6 places.", "r²SCAN": 0.72, "PBEsol": 0.16, "RPBE": 0.85}]}, {"quantity": "the mean barrier of the lowest single hop that was found from where it came to rest, in eV", "methods_and_checks": ["Plane-wave PAW DFT, on paths that a learned potential proposed, in cells of 100 to 120 atoms that learned potentials quenched. The other methods are single points on them, and PBEsol's and RPBE's are scaled to their own volumes. This missed its check. It rests on three loose measurements of Cu's activation energy, with a mark of 25% on average. The last probably includes the energy of solution, and our mean top over the element is 58% under it. We found no value that we could use for amorphous Ta–N, Ta–Si–N, Ti–Si–N, W–N or a carbide. In 32 scored cases in metallic glasses the same barrier was on average 53% off, and too low in all. So these single hops' barriers and rates shouldn't be taken for those of long-range diffusion. No solution energy was checked. Sites differ, so in nitrides and carbides a case's mean solution energy has a standard error of about 0.24 eV (34% of its typical size), and its mean barrier one of 0.23 eV (18%). In other hosts those are 0.16 eV (26%) and 0.18 eV (16%)."], "members": [{"member": "amorphous Ta₄N", "note": "In 1 of 6 places it took a host atom's site. Its record has doubts on 3 of 6 places.", "r²SCAN": 2.27, "PBEsol": 2.21, "RPBE": 2.13}, {"member": "amorphous Ta₂N", "note": "In 1 of 6 places it took a host atom's site. Its record has doubts on 1 of 6 places.", "r²SCAN": 1.49, "PBEsol": 1.62, "RPBE": 1.31}, {"member": "amorphous TaN", "note": "Its record has doubts on 2 of 6 places.", "r²SCAN": 1.87, "PBEsol": 1.92, "RPBE": 1.72}, {"member": "amorphous Ta₄N₅", "note": "Its record has doubts on 1 of 6 places.", "r²SCAN": 2.06, "PBEsol": 2.04, "RPBE": 1.85}], "agreement": {"margin": 0.05, "all methods": {"on_each_member's_sign": {"agree": 4, "disagree": 0}, "on_each_pair's_order": {"agree": 6, "disagree": 0}}, "PBEsol against r²SCAN": {"on_each_member's_sign": {"agree": 4, "disagree": 0}, "on_each_pair's_order": {"agree": 6, "disagree": 0}, "mean_difference": 0.025, "mean_absolute_difference_as_percent_of_the_mean_size": 3.4, "mean_absolute_difference_in_changes_between_members_as_percent_of_their_mean_size": 25.3}, "RPBE against r²SCAN": {"on_each_member's_sign": {"agree": 4, "disagree": 0}, "on_each_pair's_order": {"agree": 6, "disagree": 0}, "mean_difference": -0.17, "mean_absolute_difference_as_percent_of_the_mean_size": 8.8, "mean_absolute_difference_in_changes_between_members_as_percent_of_their_mean_size": 9.5}}}, {"quantity": "the mean energy at that hop's top, against the guest's element, in eV", "methods_and_checks": ["Plane-wave PAW DFT, on paths that a learned potential proposed, in cells of 100 to 120 atoms that learned potentials quenched. The other methods are single points on them, and PBEsol's and RPBE's are scaled to their own volumes. This missed its check. It rests on three loose measurements of Cu's activation energy, with a mark of 25% on average. The last probably includes the energy of solution, and our mean top over the element is 58% under it. We found no value that we could use for amorphous Ta–N, Ta–Si–N, Ti–Si–N, W–N or a carbide. In 32 scored cases in metallic glasses the same barrier was on average 53% off, and too low in all. So these single hops' barriers and rates shouldn't be taken for those of long-range diffusion. No solution energy was checked. Sites differ, so in nitrides and carbides a case's mean solution energy has a standard error of about 0.24 eV (34% of its typical size), and its mean barrier one of 0.23 eV (18%). In other hosts those are 0.16 eV (26%) and 0.18 eV (16%)."], "members": [{"member": "amorphous Ta₄N", "note": "In 1 of 6 places it took a host atom's site. Its record has doubts on 3 of 6 places.", "r²SCAN": 2.32, "PBEsol": 2.23, "RPBE": 2.21}, {"member": "amorphous Ta₂N", "note": "In 1 of 6 places it took a host atom's site. Its record has doubts on 1 of 6 places.", "r²SCAN": 2.08, "PBEsol": 1.99, "RPBE": 1.93}, {"member": "amorphous TaN", "note": "Its record has doubts on 2 of 6 places.", "r²SCAN": 2.82, "PBEsol": 2.43, "RPBE": 2.71}, {"member": "amorphous Ta₄N₅", "note": "Its record has doubts on 1 of 6 places.", "r²SCAN": 2.77, "PBEsol": 2.19, "RPBE": 2.7}], "agreement": {"margin": 0.05, "all methods": {"on_each_member's_sign": {"agree": 4, "disagree": 0}, "on_each_pair's_order": {"agree": 4, "disagree": 0, "too_close_to_tell": 2}}, "PBEsol against r²SCAN": {"on_each_member's_sign": {"agree": 4, "disagree": 0}, "on_each_pair's_order": {"agree": 4, "disagree": 0, "too_close_to_tell": 2}, "mean_difference": -0.287, "mean_absolute_difference_as_percent_of_the_mean_size": 11.5, "mean_absolute_difference_in_changes_between_members_as_percent_of_their_mean_size": 66.3}, "RPBE against r²SCAN": {"on_each_member's_sign": {"agree": 4, "disagree": 0}, "on_each_pair's_order": {"agree": 5, "disagree": 0, "too_close_to_tell": 1}, "mean_difference": -0.11, "mean_absolute_difference_as_percent_of_the_mean_size": 4.4, "mean_absolute_difference_in_changes_between_members_as_percent_of_their_mean_size": 9.0}}}]}